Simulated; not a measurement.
{"series": "A metal's adatom takes a ligand from the terrace and desorbs (the metal and its face: Co on Co(0001); the element that it takes: Br; the atoms of that element that it already has: 1; its other ligands, which are O atoms: 0)", "what_changes": "the atoms of that element on the cell's terrace", "about": "These values are gathered from the members' own records, and the series may have further members that aren't given here. A pair of members is compared in the methods that have both. The methods disagree on it if two put it in opposite orders, each by more than any stated margin, and it's otherwise too close to tell if one is within that margin. Signs are counted likewise. A percentage is null where the mean size is within the margin. Agreement between methods doesn't show that they're right.", "quantities": [{"quantity": "the barrier to the ligand's uptake, from the lowest earlier minimum, in eV", "methods_and_checks": ["Plane-wave PAW DFT on slabs in the DFT code, with no zero-point terms. A learned potential proposed the structures, r²SCAN+rVV10 converged them, and any other method is a single point on those. This sort of step hasn't been checked against measurements. In a related check of 14 measured bonds of H, O, Cl and I atoms to metals, r²SCAN+rVV10 overbound by a mean 12% (28% in the four with a halogen), where RPBE erred by 5%. The methods' agreement is therefore also counted without them. Each member's path starts from just one arrangement. So a difference of several tenths of an eV, or as much as a barrier itself, may only reflect the side from which the ligand comes, or a missed path."], "members": [{"member": "1", "note": "Its own record lists a doubt. Its saddle is very loose, or another motion's. The barrier's saddle is that of the approach across the terrace, with the new bond's atoms still 3.5 Å apart. The barrier counts from before a move of 1.5 Å to the path's start, whose own saddle wasn't located. ", "r²SCAN+rVV10": 0.17, "rev-vdW-DF2": 0.08, "RPBE": 0.15}, {"member": "4", "note": "Its own record lists a doubt. Its path ends 0.18 eV above the lowest adsorbed product found. ", "r²SCAN+rVV10": 0.11, "rev-vdW-DF2": 0.11, "RPBE": 0.13}], "agreement": {"margin": 0.03, "rev-vdW-DF2 against r²SCAN+rVV10": {"on_each_member's_sign": {"agree": 2, "disagree": 0}, "on_each_pair's_order": {"agree": 0, "disagree": 0, "too_close_to_tell": 1}, "mean_difference": -0.045, "mean_absolute_difference_as_percent_of_the_mean_size": 32.1, "mean_absolute_difference_in_changes_between_members_as_percent_of_their_mean_size": 150.0}, "RPBE against r²SCAN+rVV10": {"on_each_member's_sign": {"agree": 2, "disagree": 0}, "on_each_pair's_order": {"agree": 0, "disagree": 0, "too_close_to_tell": 1}, "mean_difference": 0.0, "mean_absolute_difference_as_percent_of_the_mean_size": 14.3, "mean_absolute_difference_in_changes_between_members_as_percent_of_their_mean_size": 66.7}}}, {"quantity": "the reaction energy of the ligand's uptake, to the lowest adsorbed product found, in eV", "methods_and_checks": ["Plane-wave PAW DFT on slabs in the DFT code, with no zero-point terms. A learned potential proposed the structures, r²SCAN+rVV10 converged them, and any other method is a single point on those. This sort of step hasn't been checked against measurements. In a related check of 14 measured bonds of H, O, Cl and I atoms to metals, r²SCAN+rVV10 overbound by a mean 12% (28% in the four with a halogen), where RPBE erred by 5%. The methods' agreement is therefore also counted without them."], "members": [{"member": "1", "note": "Its own record lists a doubt.", "r²SCAN+rVV10": 0.01, "rev-vdW-DF2": 0.05}, {"member": "4", "note": "Its own record lists a doubt.", "r²SCAN+rVV10": -0.07, "rev-vdW-DF2": -0.2, "RPBE": 0.03}]}, {"quantity": "the desorption energy of the lowest adsorbed product found, in eV", "methods_and_checks": ["Plane-wave PAW DFT on slabs in the DFT code, with no zero-point terms. A learned potential proposed the structures, r²SCAN+rVV10 converged them, and any other method is a single point on those. This sort of step hasn't been checked against measurements. In a related check of 14 measured bonds of H, O, Cl and I atoms to metals, r²SCAN+rVV10 overbound by a mean 12% (28% in the four with a halogen), where RPBE erred by 5%. The methods' agreement is therefore also counted without them."], "members": [{"member": "1", "note": "Its own record lists a doubt.", "r²SCAN+rVV10": 3.47, "rev-vdW-DF2": 3.34, "RPBE": 1.86}, {"member": "4", "note": "Its own record lists a doubt.", "r²SCAN+rVV10": 3.18, "rev-vdW-DF2": 3.35, "RPBE": 1.69}], "agreement": {"margin": 0.03, "all methods but RPBE": {"on_each_member's_sign": {"agree": 2, "disagree": 0}, "on_each_pair's_order": {"agree": 0, "disagree": 0, "too_close_to_tell": 1}}, "all methods": {"on_each_member's_sign": {"agree": 2, "disagree": 0}, "on_each_pair's_order": {"agree": 0, "disagree": 0, "too_close_to_tell": 1}}, "rev-vdW-DF2 against r²SCAN+rVV10": {"on_each_member's_sign": {"agree": 2, "disagree": 0}, "on_each_pair's_order": {"agree": 0, "disagree": 0, "too_close_to_tell": 1}, "mean_difference": 0.02, "mean_absolute_difference_as_percent_of_the_mean_size": 4.5, "mean_absolute_difference_in_changes_between_members_as_percent_of_their_mean_size": 103.4}, "RPBE against r²SCAN+rVV10": {"on_each_member's_sign": {"agree": 2, "disagree": 0}, "on_each_pair's_order": {"agree": 1, "disagree": 0}, "mean_difference": -1.55, "mean_absolute_difference_as_percent_of_the_mean_size": 46.6, "mean_absolute_difference_in_changes_between_members_as_percent_of_their_mean_size": 41.4}}}, {"quantity": "the reaction energy, to the product in the gas, in eV", "methods_and_checks": ["Plane-wave PAW DFT on slabs in the DFT code, with no zero-point terms. A learned potential proposed the structures, r²SCAN+rVV10 converged them, and any other method is a single point on those. This sort of step hasn't been checked against measurements. In a related check of 14 measured bonds of H, O, Cl and I atoms to metals, r²SCAN+rVV10 overbound by a mean 12% (28% in the four with a halogen), where RPBE erred by 5%. The methods' agreement is therefore also counted without them."], "members": [{"member": "1", "note": "Its own record lists a doubt.", "r²SCAN+rVV10": 3.49, "rev-vdW-DF2": 3.39, "RPBE": 2.0}, {"member": "4", "note": "Its own record lists a doubt.", "r²SCAN+rVV10": 3.11, "rev-vdW-DF2": 3.14, "RPBE": 1.72}], "agreement": {"margin": 0.03, "all methods but RPBE": {"on_each_member's_sign": {"agree": 2, "disagree": 0}, "on_each_pair's_order": {"agree": 1, "disagree": 0}}, "all methods": {"on_each_member's_sign": {"agree": 2, "disagree": 0}, "on_each_pair's_order": {"agree": 1, "disagree": 0}}, "rev-vdW-DF2 against r²SCAN+rVV10": {"on_each_member's_sign": {"agree": 2, "disagree": 0}, "on_each_pair's_order": {"agree": 1, "disagree": 0}, "mean_difference": -0.035, "mean_absolute_difference_as_percent_of_the_mean_size": 2.0, "mean_absolute_difference_in_changes_between_members_as_percent_of_their_mean_size": 34.2}, "RPBE against r²SCAN+rVV10": {"on_each_member's_sign": {"agree": 2, "disagree": 0}, "on_each_pair's_order": {"agree": 1, "disagree": 0}, "mean_difference": -1.44, "mean_absolute_difference_as_percent_of_the_mean_size": 43.6, "mean_absolute_difference_in_changes_between_members_as_percent_of_their_mean_size": 26.3}}}]}